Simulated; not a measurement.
{"formula": "InAl3Sb4", "space_group": "P-43m", "property": "piezoelectric response", "method": {"name": "r²SCAN+rVV10, from the Berry phases and stresses of strained cells, the Born charges and the vibrations at Γ, at 0 K, with the response to a field in r²SCAN", "program": "dft", "known_error": "In our tests of r²SCAN on three crystals like wurtzite, d₃₃ was 2 to 20% from the measured one, and a soft crystal's coefficients, or those whose electrons' and atoms' parts largely cancel, can be much further off."}, "notes": ["The coefficients are the independent ones of one domain, in Voigt's notation, with x along a and y in the plane of a and b. e is for a held strain, and d for a free crystal.", "The values leave out spin–orbit coupling.", "The remaining notes are on the crystal's structure and ground state.", "Without spin–orbit coupling, a narrow gap in r²SCAN+rVV10 of a compound of Sb, Te, Hg or Tl can be too wide as well as too narrow.", "With spin–orbit coupling a gap in r²SCAN+rVV10 is usually too narrow, so it needn't be nearer the real one than the gap without."], "caution": "Some of these results are doubtful; see the notes after them.", "values": {"largest_longitudinal_e_C_per_m2": 0.09, "largest_longitudinal_d_pC_per_N": 1.2, "largest_shear_d_pC_per_N": 2.1, "size_of_hydrostatic_d_pC_per_N": 0.0, "largest_longitudinal_g_mV_m_per_N": 10.9, "largest_thickness_coupling_k2_percent": 0.1, "largest_shear_thickness_coupling_k2_percent": 0.1, "largest_clamped_film_e31f_C_per_m2": 0.08, "largest_harvesting_figure_GPa": 0.1, "e_C_per_m2": {"e14": -0.08}, "d_pC_per_N": {"d14": -2.1}, "elastic_constants_GPa": {"C11": 81.3, "C12": 41.1, "C44": 37.6}}, "structure": {"cell": {"a": 6.245}, "sites": [["In", "1a", 0, 0, 0], ["Al", "3c", 0, 0.5, 0.5], ["Sb", "4e", 0.2582, 0.2582, 0.2582]], "relaxed_in": "r²SCAN+rVV10", "starting_structure": "an ordered model of a disordered alloy, made by putting other elements into a structure from the Materials Project or the Crystallography Open Database and relaxing it with the learned potential PET-OMat"}, "ground_state": {"method": "r²SCAN+rVV10", "program": "dft", "energy_above_hull_meV_per_atom": 6, "magnetic_order": "none"}, "notes_on_the_results": {"notes": ["The longitudinal e is largest in size along [111], at −0.09 C/m². Of that, −0.68 comes from the electrons with the atoms held, and +0.59 from the atoms' shifts, to which the vibration at 308 cm⁻¹ (82% Al and 18% Sb, by kinetic energy) gives +0.36.", "A plate's most nearly longitudinal thickness vibration has a coupling k² of up to 0.1%, with the plate's normal along [111]. Along it, the static permittivity with the cell held is 12.5, and the stiffness against stretching is 105 GPa. A shear thickness vibration's k² is up to 0.1%, with the normal along [110]. Its motion is along (x, y, z) = (0.00, 0.00, 1.00), with an e of 0.08 C/m² in size and a stiffness at zero field of 37.6 GPa. The static permittivity along that normal is 12.5.", "In a film that its substrate holds in the plane, the transverse coefficient e₃₁,f, which is the charge on its faces for a stretch in the plane, is up to 0.08 C/m² in size, with the film's normal along [001]. With that normal, e₃₁,f is −0.08 C/m² for a stretch along (x, y, z) = (0.71, 0.71, 0.00), against +0.08 for one across that. Of the −0.08, −0.59 comes from the electrons with the atoms held, and +0.51 from the atoms' shifts, to which the vibration at 308 cm⁻¹ (82% Al and 18% Sb, by kinetic energy) gives +0.32. The harvesting figure e₃₁,f²/ε is up to 0.1 GPa, with the normal along [001], where the film's relative permittivity is 12.5.", "In size, the largest longitudinal d is 1.2 pC/N, along [111]. The largest voltage coefficient g of a plate with electrodes on its faces, which is d over the free crystal's permittivity, both along its normal, is 10.9 mV m/N, along [111]. The largest shear coefficient of any cut is 2.1 pC/N in size, with the field along [001], and the shear in the plane normal to the field. The crystal isn't polar, so an equal pressure on all sides gives no polarisation.", "No total e here reaches 0.1 C/m², and two programs' values can differ by 0.02 C/m², so e and the figures that follow from it are rough."]}, "run_times": {"this_property": ["r²SCAN+rVV10 finite-difference Γ-point phonons with their ground state (8 atoms, 5×5×5 k-mesh): 21 s on 16 vCPUs (AMD EPYC).", "r²SCAN DFPT permittivity and Born charges with their ground state (8 atoms, 5×5×5 k-mesh, 7×7×7 k-mesh for the density and further k-points of its own for the field's response): 26 s on 16 vCPUs (AMD EPYC).", "r²SCAN+rVV10 single point with Berry-phase polarisation, 3 runs (8 atoms, 6×6×6 k-mesh): 26 to 51 s each on 4 vCPUs (AMD EPYC), summing to 2.0 min.", "Together these used 21 vCPU-minutes."]}}